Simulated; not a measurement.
{"formula": "Th2CH", "space_group": "P3m1", "property": "relaxed structure and formation energy", "method": {"name": "r²SCAN", "program": "our DFT code", "known_error": "On compounds other than oxides and halides in our tests, it missed measured formation enthalpies by 0.06 eV per atom and volumes by 1.6% on average. Its competing phases and elements may have used any of our builds. Put on one zero, their energies agreed within 0.13 meV per atom in nine of ten, but about one magnetic run in fifty ended in another state."}, "notes": ["A learned potential took the relaxation's first steps, and DFT finished it. No distortion of lower symmetry was looked for, except any that an order of spins or orbitals brings, so the crystal may be unstable against one.", "In our tests the cohesive energies of Th to Cm missed by up to 1 eV per atom.", "The states at the Fermi level are averaged over about 0.1 eV.", "The formation energy leaves out zero-point energy, which matters with so much hydrogen.", "A label such as Th1 counts that element's sites, in the structure's order.", "The formation energy is relative to fcc Th, graphite and H₂ molecules.", "Thorium has no stable isotope, so this crystal is radioactive."], "values": {"formation_energy_eV_per_atom": -0.493, "energy_above_hull_meV_per_atom": 16, "cohesive_energy_eV_per_atom": 5.95, "band_gap_eV": 0.0, "states_at_fermi_level_per_eV_per_atom": 0.4, "unenhanced_sommerfeld_coefficient_mJ_per_K2_per_mol_of_atoms": 0.95, "density_g_per_cm3": 10.23, "volume_Å3_per_atom": 19.37, "magnetic_order": "antiferromagnetic", "kind_of_order_is_decided_in_this_method": true, "net_moment_μB_per_formula_unit": 0.0, "formation_energy_with_spin_orbit_eV_per_atom": -0.503, "band_gap_with_spin_orbit_eV": 0.0, "states_at_fermi_level_with_spin_orbit_per_eV_per_atom": 0.39, "dimensions_of_bonding": 3, "is_polar": true, "nearest_neighbours_Å": {"Th–H": 2.38, "Th–C": 2.62}, "neighbours": {"Th1": "1 H at 2.41 Å, 3 C at 2.62 Å and 12 Th (3 at 3.64, 6 at 3.77 and 3 at 4.01 Å)", "Th2": "3 H at 2.38 Å, 3 C at 2.62 Å and 12 Th (3 at 3.64, 6 at 3.77 and 3 at 4.01 Å) [ThH₃C₃ octahedron, angles 81 to 105°]", "C": "6 Th at 2.62 Å", "H": "4 Th (3 at 2.38 and 1 at 2.41 Å)"}, "lowest_mixture_of_other_formulas": [{"formula": "Th2CH2", "space_group": "P-3m1", "share_of_atoms": 0.625, "formation_energy_eV_per_atom": -0.634, "structure_is_from": "Alexandria"}, {"formula": "Th5C4", "space_group": "C2/m", "share_of_atoms": 0.281, "formation_energy_eV_per_atom": -0.403, "structure_is_from": "our own calculations"}, {"formula": "Th", "share_of_atoms": 0.094}], "energy_above_that_mixture_meV_per_atom": 16}, "structure": {"cell": {"a": 3.77, "c": 6.292}, "sites": [["Th", "1a", 0, 0, 0], ["Th", "1b", "1/3", "2/3", 0.464], ["C", "1c", "2/3", "1/3", 0.2327], ["H", "1a", 0, 0, 0.6174]], "relaxed_in": "r²SCAN", "before_relaxation": {"source": "a calculated one, made by putting other elements into a structure from the Materials Project or the Crystallography Open Database and relaxing it with the learned potential PET-OMat", "space_group": "P3m1", "cell": {"a": 3.744, "c": 6.334}, "sites": [["Th", "1a", 0, 0, 0], ["Th", "1b", "1/3", "2/3", 0.4608], ["C", "1c", "2/3", "1/3", 0.2305], ["H", "1a", 0, 0, 0.6235]]}}, "notes_on_the_results": {"notes": ["The values with spin–orbit coupling rest on a further run, with no atom moved and the spins started along c. All the others leave it out. In our tests on ThN and ThTe, the coupling raised the formation energy by 0.01 eV per atom in our DFT code, but by 0.06 and 0.03 in VASP. The coupling's change in the states at the Fermi level is only rough, above all near a band's edge, since its tetrahedra aren't corrected for the bands' curvature.", "The hull is built from a list of measured and predicted phases of these elements, in the same method. Most of those were relaxed by a learned potential and then loosely by DFT, which in a few left the potential's cell as it was. Unlike the crystal, the competing phases and elements weren't searched for opposed orders of spins that no one atom holds, which could lower some of them.", "Through its 3 C and 1 H, Th1 shares edges with 3 Th, and corners with 12 Th (Th–C/H–Th 92 to 180°). Through its 3 C and 3 H, Th2 shares edges with 9 Th, and corners with 6 Th (Th–H/C–Th 114 to 180°).", "Another structure of this formula, one from Alexandria in space group R-3m, lies 22 meV per atom above the crystal.", "Each spin is spread over several atoms or lies between them. The spin density's absolute value adds up to 0.75 μB per formula unit, and the moments within atomic spheres, without their signs, to 0.11. The state that counts as parallel spins has a net moment of 0.72 μB per formula unit. DFT often gives a metal weak moments that the real one lacks, so this one's may not be real."]}, "run_times": {"relaxation_and_ground_state": ["The learned potential PET-MAD, first guess at the structure, which DFT may not use (4 atoms): 9 s on 4 vCPUs (AMD EPYC).", "Our DFT code, r²SCAN single point, 6 runs: from 6 s (4 atoms, 450 k-points, spin-polarised, light settings) to 12 s (8 atoms, 225 k-points, spin-polarised, light settings) on 4 vCPUs, summing to 49 s.", "Our DFT code, r²SCAN single point, 2 runs (8 atoms, 288 k-points, spin-polarised, light settings): 16 to 17 s each on 16 vCPUs (Intel Xeon).", "Our DFT code, r²SCAN relaxation, 2 runs (4 atoms): 13 s (576 k-points, 5 steps) and 16 s (600 k-points, spin-polarised, 6 steps) on 4 vCPUs.", "Our DFT code, r²SCAN relaxation, 2 runs (4 atoms, 3,300 k-points, 4 steps): 14 s and 48 s (spin-polarised) on 16 vCPUs (Intel Xeon).", "Our DFT code, r²SCAN single point, 11 runs (spin-polarised, light settings): from 7 s (4 atoms, 288 k-points) to 26 s (8 atoms, 120 k-points) on 4 vCPUs (Intel Xeon), summing to 2.6 min.", "Our DFT code, r²SCAN single point, 3 runs (8 atoms, spin-polarised): from 2.3 min to 7.0 min (both of those: 1,800 k-points) on 16 vCPUs (Intel Xeon), summing to 12 min.", "Our DFT code, r²SCAN single point, 2 runs (8 atoms, spin-polarised): 6.0 min (1,800 k-points) and 8.2 min (1,650 k-points) on 4 vCPUs (Intel Xeon).", "Our DFT code, r²SCAN relaxation (8 atoms, 1,800 k-points, spin-polarised, 4 steps): 72 s on 16 vCPUs (Intel Xeon).", "Our DFT code, r²SCAN single point with band energies (8 atoms, 1,800 k-points, bands at 372 k-points, spin-polarised): 4.0 min on 16 vCPUs (Intel Xeon).", "Our DFT code, r²SCAN single point with density of states (8 atoms, 135 k-points, 1,080-point k-mesh for the density of states, spin-polarised): 46 s on 16 vCPUs (Intel Xeon).", "Our DFT code, r²SCAN+SOC single point with density of states (8 atoms, 135 k-points, 1,080-point k-mesh for the density of states): 4.1 min on 16 vCPUs (Intel Xeon).", "Together these used 7.6 vCPU-hours."]}}